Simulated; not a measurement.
{"formula": "LiGaHfBr6", "space_group": "P-31c", "property": "relaxed structure and formation energy", "method": {"name": "r²SCAN+rVV10", "program": "dft"}, "notes": ["A learned potential took the relaxation's first steps, and DFT finished it. No distortion of lower symmetry was looked for, except any that an order of spins or orbitals brings, so the crystal may be unstable against one.", "The values with spin–orbit coupling rest on a further run, with no atom moved. All the others leave it out.", "The hull is built from a list of measured and predicted phases of these elements, in the same method. Most of those were relaxed by a learned potential and then loosely by DFT, which in a few left the potential's cell as it was.", "In our tests the cohesive energies of 22 transition metals missed by 0.4 eV per atom on average, and a compound carries its elements' errors in proportion.", "Our list of phases has no other structure of this formula, so none was compared.", "The gap of a halide in r²SCAN+rVV10 is typically 25 to 35% too narrow, by our tests."], "structure": {"cell": {"a": 6.851, "c": 13.054}, "sites": [["Li", "2c", "1/3", "2/3", 0.25], ["Ga", "2b", 0, 0, 0], ["Hf", "2d", "2/3", "1/3", 0.25], ["Br", "12i", 0.0102, 0.3696, 0.634]], "relaxed_in": "r²SCAN+rVV10", "before_relaxation": {"source": "a calculated one from the Alexandria database", "space_group": "P-31c", "cell": {"a": 6.977, "c": 13.561}, "sites": [["Li", "2c", "1/3", "2/3", 0.25], ["Ga", "2b", 0, 0, 0], ["Hf", "2d", "2/3", "1/3", 0.25], ["Br", "12i", 0.0144, 0.3716, 0.6381]]}}, "values": {"formation_energy_eV_per_atom": -1.372, "energy_above_hull_meV_per_atom": 42, "cohesive_energy_eV_per_atom": 3.62, "band_gap_eV": 2.22, "gap_is_direct": false, "least_direct_gap_eV": 2.5, "density_g_per_cm3": 4.6, "volume_Å3_per_atom": 29.48, "magnetic_order": "none", "formation_energy_with_spin_orbit_eV_per_atom": -1.368, "band_gap_with_spin_orbit_eV": 2.17, "least_direct_gap_with_spin_orbit_eV": 2.43, "dimensions_of_bonding": 3, "is_polar": false, "nearest_neighbours_Å": {"Hf–Br": 2.61, "Li–Br": 2.7, "Ga–Br": 3.05}, "neighbours": {"Li": "6 Br at 2.70 Å [LiBr₆ octahedron, angles 82 to 95°]", "Ga": "6 Br at 3.05 Å [GaBr₆ octahedron]", "Hf": "6 Br at 2.61 Å [HfBr₆ octahedron, angles 86 to 95°]", "Br": "1 Hf at 2.61 Å, 1 Li at 2.70 Å and 1 Ga at 3.05 Å"}, "shortest_distances_of_other_pairs_Å": {"Li–Hf": 3.96}, "lowest_mixture_of_other_formulas": [{"formula": "HfBr4", "space_group": "P2/c", "share_of_atoms": 0.417, "formation_energy_eV_per_atom": -1.57, "structure_is_by_analogy": true}, {"formula": "LiGaBr3", "space_group": "P2_1/m", "share_of_atoms": 0.278, "formation_energy_eV_per_atom": -1.228, "structure_is_from": "the Materials Project"}, {"formula": "Li2HfBr6", "space_group": "P-31c", "share_of_atoms": 0.25, "formation_energy_eV_per_atom": -1.674, "structure_is_by_analogy": true}, {"formula": "Ga", "share_of_atoms": 0.056}], "energy_above_that_mixture_meV_per_atom": 42}, "notes_on_the_results": {"notes": ["Through its 6 Br, Li shares edges with 3 Hf, and corners with 6 Ga. Through its 6 Br, Ga shares corners with 6 Li and 6 Hf. Through its 6 Br, Hf shares edges with 3 Li, and corners with 6 Ga.", "The formation energy is relative to bcc Li, α-Ga, hcp Hf and solid Br₂.", "No moments survive from a start with parallel spins.", "The band gap is indirect, from Γ to M. The least direct gap lies at Γ."], "on_the_method": {"known_error": "On compounds with a large volume per atom in our tests, it missed measured formation enthalpies by 0.06 eV per atom and volumes by 1.7% on average. Its competing phases and elements may have used any of our builds. Put on one zero, their energies agreed within 0.13 meV per atom in nine of ten, but about one magnetic run in fifty ended in another state."}}, "run_times": {"relaxation_and_ground_state": ["The learned potential PET-MAD, first guess at the structure, which DFT may not use (18 atoms): 13 s on 4 vCPUs (AMD EPYC).", "r²SCAN+rVV10 single point, 2 runs (18 atoms): 10 s (18 k-points) and 33 s (32 k-points, spin-polarised) on 4 vCPUs.", "r²SCAN+rVV10 relaxation, 2 runs (18 atoms): 10 s (75 k-points, 2 steps) and 12 s (32 k-points, 6 steps) on 16 vCPUs (Intel Xeon).", "r²SCAN+rVV10 single point with band energies (18 atoms, 32 k-points, bands at 25 k-points): 18 s on 16 vCPUs (AMD EPYC).", "r²SCAN+rVV10 single point with band energies (18 atoms, 32 k-points, bands at 9 k-points): 12 s on 4 vCPUs (AMD EPYC).", "r²SCAN+rVV10+SOC single point with band energies (18 atoms, 18 k-points, bands at 9 k-points): 29 s on 16 vCPUs (AMD EPYC).", "Together these used 23 vCPU-minutes."]}}